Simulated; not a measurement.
{"material": "amorphous SiO₂/largely crystalline HfO₂ with an oxide layer of U", "family": "dipole layers between amorphous silica and largely crystalline hafnia", "design": {"dopant": "U", "codopant": null, "share": 50}, "added_cations_1e14_per_cm2": {"U": 7.26}, "method": "Learned potentials made this structure. NEP89 quenched the two films, and PET-MAD relaxed them, and then, with every mass set to 25 u, melted the middle of the stack at 5000 K, held it at 3200 K for 4.5 ps, cooled it to 1400 K in 9 ps and then to 100 K, and relaxed it. r²SCAN at 500 eV (PAW, Γ point, dipole correction) then relaxed it for up to 12 steps, towards 0.12 eV/Å. Atoms tagged 0 stayed where the potentials put them, and those tagged 2 moved as one body. The undoped stacks' and crystalline oxides' values were calculated beforehand in the DFT code, with the same PAW files. A threshold shift is the vacuum step of a blank, which is the same stack with a layer of HfO₂, less this stack's.", "check_against_measurements": "This method missed its check: for six elements, differences between mean shifts were 0.32 V off, where 0.25 was allowed and predicting no change gives 0.44. That supports a large change's direction, and not its size. The other quantities are unchecked. No measured shift was compared for U.", "limits": "There is no silicon channel, gate metal or fixed charge, and the layer was put at the interface by hand. The potentials have no explicit long-range electrostatics. PET-MAD's energies favour large dipoles more than r²SCAN's do, so it probably exaggerates differences between layers. The slab's free faces can set its gap. The melt's height is fixed by an assumed volume for each oxide, which the added thickness mostly repeats.", "note": "This is one small glass. Its step scatters from glass to glass by 0.6 to 1.2 V, depending on the layer, so only the mean of many is a prediction. A state's shares are as the DFT code divides it among the atoms, and another division would give other shares.", "zero_of_the_shifts": "The blank only adds HfO₂ to HfO₂, which should shift nothing, yet its vacuum step lies 0.26 ± 0.05 V from that of the stack with no layer, for an unknown cause. So the zero of these shifts is unsure by about that much, and those from the blank were mostly more negative than the measured ones.", "threshold_shift_of_all_cells_V": {"mean": -0.264, "standard_error": 0.067, "cells": 119, "mean_from_the_stack_with_no_layer": -0.005}, "r2SCAN": {"vacuum_step_hafnia_less_silica_eV": -0.256, "slab_gap_eV": 0.656, "highest_filled_state_shares": {"O": 0.96, "Si": 0.0, "Hf": 0.04, "U": 0.0}, "lowest_empty_state_shares": {"O": 0.09, "Si": 0.0, "Hf": 0.0, "U": 0.9}, "threshold_shift_V": -1.42, "largest_force_left_eV_per_angstrom": 0.074, "dopants": {"U": {"effective_coordination_number": 4.67, "oxygen_bond_angstrom": 2.033, "share_of_its_oxygens_on_Si": 0.21, "share_of_its_oxygens_on_Hf": 0.53}}, "Si_O_Si_bridges": 43, "oxygens_on_one_Si": 10, "O_O_bonds": 0}, "structure_from_the_learned_potentials": {"cell_angstrom": [10.5, 10.5, 30.0], "elements": "O O O O Si O O Si Si Si O O Si O O O O Si Si O O O O O Si Si O Si O O O O O Si Si Si O Si Si Si Si O O O O O O Si O O O O O O O O O O Si Si Si O O Si O O Si O O O Si O O O Hf O O Hf O O O Hf O O Hf O Hf Hf O O O O Hf Hf Hf O O O Hf Hf O O O O O O O Hf Hf Hf Hf O O Hf Hf O O O O Hf O O Hf Hf O Hf O Hf O O O Hf O O O O O O Hf O O O O O O U O U U U O O O O O O O O O O O O U O O O U U O O O O O O O U", "tags": "01001011111001110110111010011010100000000111001001101010000100000110111021211212122221222112111221122222221111111222111112112112121212122222121111111111111111111111111111111111", "positions_angstrom": [[6.782, 2.084, 7.384], [10.301, 8.329, 10.249], [2.41, 1.189, 8.181], [6.141, 0.869, 5.144], [1.504, 5.441, 11.995], [6.708, 7.78, 6.413], [1.066, 3.957, 17.098], [9.23, 2.394, 10.968], [10.0, 4.966, 9.641], [7.908, 8.949, 12.049], [1.775, 4.03, 12.847], [4.824, 8.987, 5.265], [7.979, 6.825, 6.831], [1.267, 9.131, 12.497], [4.794, 5.995, 9.879], [0.833, 5.067, 10.573], [10.348, 5.186, 8.066], [2.34, 0.314, 9.585], [8.889, 7.623, 9.73], [9.706, 1.882, 7.786], [3.523, 0.902, 10.465], [9.303, 9.805, 12.107], [8.986, 6.092, 10.193], [5.014, 4.557, 7.581], [5.161, 8.923, 12.906], [10.426, 5.354, 6.451], [1.465, 5.712, 5.999], [0.892, 2.633, 13.035], [2.358, 9.282, 9.054], [2.702, 5.34, 8.276], [9.194, 3.597, 9.894], [10.083, 3.88, 5.894], [0.21, 2.444, 11.602], [9.359, 0.531, 8.621], [7.016, 2.098, 5.771], [4.957, 0.007, 5.872], [5.346, 5.989, 5.323], [6.513, 0.741, 8.241], [1.21, 9.049, 7.904], [5.143, 7.518, 5.932], [9.977, 2.309, 6.24], [7.719, 8.407, 10.522], [8.15, 2.459, 12.159], [0.605, 6.415, 12.914], [9.336, 6.486, 5.955], [7.905, 10.429, 8.26], [4.785, 2.521, 11.954], [2.366, 6.455, 7.15], [0.948, 1.643, 5.905], [0.984, 0.234, 10.502], [6.54, 9.706, 12.472], [7.331, 5.355, 7.02], [8.424, 7.06, 15.567], [8.602, 1.874, 5.431], [4.077, 3.439, 9.656], [1.222, 7.476, 7.695], [6.362, 3.542, 5.371], [3.753, 7.246, 6.795], [2.174, 0.802, 6.585], [4.545, 6.396, 11.444], [5.979, 4.816, 6.301], [10.334, 9.829, 8.18], [5.356, 10.391, 7.47], [4.13, 4.898, 8.897], [1.809, 9.721, 6.557], [3.013, 5.943, 11.746], [4.64, 2.082, 10.379], [3.577, 0.885, 5.765], [9.091, 1.021, 10.124], [5.583, 7.894, 14.139], [0.242, 9.514, 11.322], [8.545, 7.534, 8.15], [7.946, 5.463, 23.029], [2.644, 6.181, 18.782], [2.694, 6.582, 23.326], [7.833, 7.576, 18.74], [8.118, 7.653, 13.031], [9.696, 1.33, 23.327], [4.086, 4.215, 17.306], [7.944, 7.989, 22.837], [0.522, 6.202, 15.765], [4.444, 3.998, 24.426], [4.436, 2.742, 22.843], [6.195, 7.955, 24.789], [2.694, 1.333, 23.327], [10.282, 8.456, 16.726], [6.196, 6.581, 23.321], [4.444, 9.247, 24.424], [2.697, 5.148, 24.856], [2.036, 8.226, 14.773], [10.498, 4.022, 19.813], [0.941, 7.988, 22.84], [7.79, 0.941, 20.411], [6.05, 4.607, 17.781], [4.548, 6.267, 20.209], [6.198, 5.146, 24.849], [0.942, 2.739, 22.845], [1.876, 9.161, 18.519], [4.252, 2.692, 20.7], [6.196, 1.331, 23.326], [9.695, 2.703, 24.797], [2.692, 7.955, 24.795], [6.194, 10.395, 24.852], [2.696, 10.397, 24.854], [4.444, 0.216, 23.034], [7.944, 2.739, 22.842], [6.347, 6.585, 21.142], [9.797, 3.183, 17.989], [2.207, 10.213, 14.153], [1.19, 5.684, 20.287], [6.364, 9.14, 18.483], [2.763, 6.53, 21.233], [2.699, 1.438, 21.186], [0.944, 9.244, 24.424], [7.945, 9.243, 24.423], [9.696, 10.394, 24.854], [8.35, 4.957, 17.981], [9.648, 10.054, 18.947], [8.271, 4.879, 13.813], [0.959, 2.405, 20.689], [9.794, 6.622, 21.143], [7.945, 0.214, 23.035], [3.458, 8.094, 18.021], [8.05, 7.552, 20.758], [9.694, 7.952, 24.792], [7.62, 1.144, 17.058], [8.473, 3.216, 16.24], [7.946, 3.997, 24.422], [6.064, 1.648, 21.167], [9.694, 5.146, 24.851], [6.482, 0.586, 18.762], [0.945, 3.995, 24.429], [5.359, 6.392, 18.282], [6.194, 2.706, 24.794], [4.627, 1.091, 15.22], [0.945, 0.212, 23.034], [0.947, 5.461, 23.036], [2.694, 2.706, 24.799], [9.697, 6.58, 23.322], [4.436, 7.991, 22.84], [0.114, 6.52, 18.68], [4.444, 5.465, 23.035], [10.267, 2.719, 14.161], [6.295, 5.461, 15.876], [3.971, 9.86, 13.362], [4.11, 1.489, 16.902], [6.019, 2.528, 17.091], [9.292, 6.746, 17.325], [4.075, 3.469, 13.683], [0.163, 7.871, 14.414], [3.028, 3.017, 15.409], [3.692, 5.156, 14.452], [2.125, 0.328, 16.231], [3.382, 6.832, 16.37], [5.991, 3.411, 14.226], [4.613, 9.602, 17.372], [9.677, 1.418, 21.189], [7.399, 9.438, 20.442], [0.08, 9.796, 14.61], [5.924, 1.355, 9.657], [5.553, 5.621, 12.463], [4.601, 8.254, 19.643], [2.457, 5.175, 16.558], [0.791, 1.772, 18.768], [7.436, 9.668, 16.913], [8.321, 2.187, 18.866], [0.496, 10.374, 17.667], [6.838, 6.295, 14.175], [4.724, 7.985, 11.64], [2.043, 1.55, 13.32], [5.222, 4.27, 19.795], [2.466, 3.931, 20.6], [7.614, 1.127, 14.923], [9.72, 1.242, 16.841], [3.788, 1.819, 18.732], [8.138, 2.856, 14.262]]}, "structure_after_r2SCAN": {"cell_angstrom": [10.5, 10.5, 30.0], "elements": "O O O O Si O O Si Si Si O O Si O O O O Si Si O O O O O Si Si O Si O O O O O Si Si Si O Si Si Si Si O O O O O O Si O O O O O O O O O O Si Si Si O O Si O O Si O O O Si O O O Hf O O Hf O O O Hf O O Hf O Hf Hf O O O O Hf Hf Hf O O O Hf Hf O O O O O O O Hf Hf Hf Hf O O Hf Hf O O O O Hf O O Hf Hf O Hf O Hf O O O Hf O O O O O O Hf O O O O O O U O U U U O O O O O O O O O O O O U O O O U U O O O O O O O U", "tags": "01001011111001110110111010011010100000000111001001101010000100000110111021211212122221222112111221122222221111111222111112112112121212122222121111111111111111111111111111111111", "positions_angstrom": [[6.782, 2.084, 7.384], [10.362, 8.3, 10.22], [2.41, 1.189, 8.181], [6.141, 0.869, 5.144], [1.679, 5.356, 11.96], [6.708, 7.78, 6.413], [1.414, 3.885, 17.151], [9.37, 2.352, 10.981], [10.09, 4.954, 9.653], [8.028, 8.879, 12.079], [1.998, 3.941, 12.79], [4.824, 8.987, 5.265], [7.979, 6.825, 6.831], [1.371, 9.091, 12.446], [4.828, 6.022, 9.827], [0.96, 5.028, 10.546], [10.348, 5.186, 8.066], [2.372, 0.307, 9.573], [8.939, 7.598, 9.72], [9.706, 1.882, 7.786], [3.536, 0.927, 10.467], [9.402, 9.762, 12.119], [9.071, 6.076, 10.203], [5.014, 4.557, 7.581], [5.318, 8.822, 12.971], [10.426, 5.354, 6.451], [1.465, 5.712, 5.999], [1.092, 2.57, 12.988], [2.391, 9.279, 9.032], [2.702, 5.34, 8.276], [9.302, 3.581, 9.948], [10.083, 3.88, 5.894], [0.368, 2.372, 11.579], [9.359, 0.531, 8.621], [7.016, 2.098, 5.771], [4.957, 0.007, 5.872], [5.346, 5.989, 5.323], [6.513, 0.741, 8.241], [1.21, 9.049, 7.904], [5.143, 7.518, 5.932], [9.977, 2.309, 6.24], [7.788, 8.379, 10.545], [8.315, 2.387, 12.201], [0.726, 6.284, 12.877], [9.336, 6.486, 5.955], [7.905, 10.429, 8.26], [4.908, 2.504, 11.948], [2.366, 6.455, 7.15], [0.948, 1.643, 5.905], [1.027, 0.201, 10.494], [6.681, 9.631, 12.57], [7.331, 5.355, 7.02], [8.816, 6.911, 15.424], [8.602, 1.874, 5.431], [4.085, 3.458, 9.691], [1.222, 7.476, 7.695], [6.362, 3.542, 5.371], [3.753, 7.246, 6.795], [2.174, 0.802, 6.585], [4.672, 6.398, 11.405], [5.979, 4.816, 6.301], [10.334, 9.829, 8.18], [5.356, 10.391, 7.47], [4.13, 4.898, 8.897], [1.809, 9.721, 6.557], [3.154, 5.948, 11.763], [4.667, 2.092, 10.376], [3.577, 0.885, 5.765], [9.148, 0.997, 10.136], [5.761, 7.732, 14.146], [0.31, 9.467, 11.298], [8.545, 7.534, 8.15], [8.406, 5.241, 22.978], [2.981, 6.056, 18.684], [3.154, 6.36, 23.274], [8.237, 7.422, 18.692], [8.282, 7.557, 13.012], [10.156, 1.108, 23.275], [4.418, 4.096, 17.196], [8.404, 7.767, 22.785], [0.812, 6.008, 15.722], [4.904, 3.776, 24.374], [4.896, 2.52, 22.791], [6.654, 7.733, 24.737], [3.154, 1.111, 23.276], [10.558, 8.209, 16.79], [6.656, 6.359, 23.269], [4.903, 9.025, 24.372], [3.157, 4.926, 24.804], [2.171, 8.026, 14.608], [10.882, 3.788, 19.818], [1.401, 7.766, 22.788], [8.25, 0.748, 20.407], [6.372, 4.444, 17.784], [4.994, 6.129, 20.217], [6.657, 4.924, 24.798], [1.402, 2.517, 22.793], [2.176, 9.048, 18.502], [4.703, 2.485, 20.696], [6.655, 1.109, 23.274], [10.155, 2.481, 24.746], [3.152, 7.733, 24.744], [6.654, 10.173, 24.801], [3.155, 10.175, 24.802], [4.904, -0.006, 22.982], [8.404, 2.517, 22.79], [6.8, 6.391, 21.084], [10.19, 3.008, 18.028], [2.306, 10.063, 14.079], [1.574, 5.476, 20.253], [6.753, 8.982, 18.483], [3.188, 6.306, 21.153], [3.166, 1.233, 21.13], [1.404, 9.022, 24.373], [8.405, 9.021, 24.371], [10.155, 10.172, 24.802], [8.651, 4.773, 18.004], [9.921, 9.987, 18.855], [8.498, 4.801, 13.734], [1.416, 2.183, 20.664], [10.249, 6.427, 21.071], [8.405, -0.008, 22.984], [3.775, 7.998, 18.039], [8.494, 7.369, 20.739], [10.154, 7.73, 24.74], [7.966, 0.99, 17.066], [8.739, 3.082, 16.238], [8.406, 3.775, 24.37], [6.502, 1.464, 21.112], [10.153, 4.924, 24.8], [6.897, 0.405, 18.774], [1.405, 3.773, 24.377], [5.739, 6.238, 18.266], [6.653, 2.484, 24.742], [4.921, 1.156, 15.118], [1.405, -0.01, 22.983], [1.406, 5.239, 22.984], [3.153, 2.484, 24.747], [10.156, 6.358, 23.271], [4.896, 7.769, 22.788], [0.462, 6.196, 18.573], [4.904, 5.243, 22.983], [10.494, 2.671, 14.14], [6.692, 5.426, 15.911], [4.145, 9.763, 13.479], [4.43, 1.277, 16.898], [6.296, 2.32, 17.09], [9.572, 6.502, 17.288], [4.244, 3.11, 13.827], [0.286, 7.667, 14.422], [3.149, 2.852, 15.448], [4.041, 4.932, 14.446], [2.45, 0.139, 16.151], [3.638, 6.822, 16.339], [6.241, 3.465, 14.166], [4.93, 9.537, 17.363], [10.145, 1.186, 21.132], [7.828, 9.24, 20.414], [0.26, 9.624, 14.688], [5.937, 1.359, 9.653], [5.804, 5.666, 12.323], [4.996, 8.114, 19.596], [2.778, 5.11, 16.548], [1.183, 1.565, 18.7], [7.741, 9.527, 16.859], [8.689, 2.041, 18.855], [0.795, 10.218, 17.581], [6.999, 6.11, 14.088], [4.823, 7.986, 11.662], [2.244, 1.471, 13.304], [5.596, 4.107, 19.738], [2.864, 3.722, 20.535], [7.818, 1.049, 14.928], [10.064, 1.131, 16.783], [4.165, 1.591, 18.708], [8.349, 2.775, 14.274]]}, "run_times": ["melt and quench of 2 cells with the learned potential PET-MAD, 64 runs (176 atoms): 2,322 to 5,152 s each on 4 vCPUs (AMD EPYC, Intel Xeon).", "r²SCAN relaxation, 127 runs (176 atoms): 468 to 9,899 s each on 16 vCPUs (AMD EPYC, Intel Xeon).", "HSE06 single point, 4 runs (176 atoms): 691 to 1,403 s each on 16 vCPUs (AMD EPYC, Intel Xeon)."]}